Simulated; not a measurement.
{"formula": "MnVS4", "space_group": "C2/m", "property": "orbital make-up of the electronic states", "method": {"name": "r²SCAN+rVV10, with Löwdin's projections of the states", "program": "our DFT code", "known_error": "In our tests on 61 crystals, our DFT code and VASP agreed within 0.05 eV on a centre and 1 point on a share nine times in ten, but another choice of orbitals often changes a share by 10 to 60% of itself, and typically moves a centre by 0.1 eV, or by 0.3 for an early metal's d and 0.7 for a metal's p."}, "notes": ["Our DFT code projects the states on free atoms' orbitals, made orthogonal by Löwdin's method, and our own script averages over energy, so counts and shares are approximate.", "A shell's centre is the mean energy of the middle 80% of its filled states, over all its element's atoms, and its marks are the means around their 10% and 90% points. Its count includes its share of the bonds, so a formally empty shell has one too.", "Energies are from the Fermi level, and states are counted down to −12 eV, or −17 for V 3d and S 3p. A shell may have gaps between its marks, so its centre is a mean and needn't be a level. Weight in a distant band can pull a mark far out, and the centre too.", "Densities of states are of both spins, and are converged to about 5%, except beside narrow peaks and in dips. Those at the Fermi level are averaged over about 0.1 eV, so beside a steep edge they take in its tail.", "The rest of the states lies in shells that aren't named, such as most elements' outer s, or in no orbital, as between the atoms. Most metals' empty p shells aren't projected on, so their neighbours' counts and shares take in part of that weight.", "The remaining notes are on the crystal's structure and ground state.", "Without a U, r²SCAN+rVV10 can turn an insulating sulfide or selenide with moments into a metal, as r²SCAN did GaV₄S₈ in our tests, though most such metals had no gap in HSE06 either.", "r²SCAN+rVV10 can give a metal moments that are too large, or that the real one lacks, and can choose the wrong order."], "structure": {"cell": {"a": 12.577, "b": 3.299, "c": 5.85, "beta": 117.91}, "sites": [["Mn", "2a", 0, 0, 0], ["V", "2d", 0, 0.5, 0.5], ["S", "4i", 0.122, 0, 0.4517], ["S", "4i", 0.3788, 0, 0.0427]], "relaxed_in": "r²SCAN+rVV10", "starting_structure": "a calculated one from the Alexandria database"}, "values": {"filled_shells": {"Mn 3d": {"electrons_per_atom": 5.3, "centre_eV": -3.59, "lower_mark_eV": -5.2, "upper_mark_eV": -1.8}, "V 3d": {"electrons_per_atom": 3.7, "centre_eV": -2.59, "lower_mark_eV": -6.6, "upper_mark_eV": -0.3}, "S 3p": {"electrons_per_atom": 4.5, "centre_eV": -3.25, "lower_mark_eV": -5.3, "upper_mark_eV": -1.2}}, "states_at_the_fermi_level_per_eV_per_atom": 0.24, "mean_states_per_eV_per_atom_in_ranges_from_the_fermi_level": {"−1.5 to 0 eV": 0.47, "−0.3 to 0 eV": 0.36, "0 to 0.3 eV": 0.24, "0 to 1.5 eV": 0.56}, "shares_at_the_fermi_level_percent": {"V 3d": 49, "S 3p": 43, "Mn 3d": 4, "the rest": 4}, "states_at_the_fermi_level_per_eV_per_atom_of_its_element": {"Mn 3d": 0.066, "V 3d": 0.71, "S 3p": 0.16}}, "ground_state": {"method": "r²SCAN+rVV10", "program": "our DFT code", "energy_above_hull_meV_per_atom": 29, "magnetic_order": "ferromagnetic"}, "notes_on_the_results": {"notes": ["Within 1.5 eV of the Fermi level the density of states, per eV and atom and averaged over about 0.1 eV, is highest (0.76) at +0.80 eV. Within 1.5 eV of the Fermi level it is lowest (0.21) at +0.10 eV."]}, "run_times": {"this_property": ["Our DFT code, r²SCAN+rVV10 single point with density of states (6 atoms, 847 k-points, 5,733-point k-mesh for the density of states, spin-polarised): 87 s on 16 vCPUs (AMD EPYC)."]}}